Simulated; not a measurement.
{"formula": "Ba2Pd6ZnGe", "space_group": "C2/m", "property": "orbital make-up of the electronic states", "method": {"name": "r²SCAN, with Löwdin's projections of the states", "program": "our DFT code", "known_error": "In our tests on 61 crystals, our DFT code and VASP agreed within 0.05 eV on a centre and 1 point on a share nine times in ten, but another choice of orbitals often changes a share by 10 to 60% of itself, and typically moves a centre by 0.1 eV, or by 0.3 for an early metal's d and 0.7 for a metal's p."}, "notes": ["Our DFT code projects the states on free atoms' orbitals, made orthogonal by Löwdin's method, and our own script averages over energy, so counts and shares are approximate.", "A shell's centre is the mean energy of the middle 80% of its filled states, over all its element's atoms, and its marks are the means around their 10% and 90% points. Its count includes its share of the bonds, so a formally empty shell has one too.", "In our tests against measurement (in arXiv:1505.05245 and arXiv:2007.11150), r²SCAN put the d states of Zn and Cd 1.6 to 3.2 eV too high.", "Energies are from the Fermi level, and states are counted down to −12 eV, or −17 for Ba 5p, Zn 3d, Ge 4s and Ge 4p. A shell may have gaps between its marks, so its centre is a mean and needn't be a level. Weight in a distant band can pull a mark far out, and the centre too.", "Densities of states are of both spins, and are converged to about 5%, except beside narrow peaks and in dips. Those at the Fermi level are averaged over about 0.1 eV, so beside a steep edge they take in its tail.", "The rest of the states lies in shells that aren't named, such as most elements' outer s, or in no orbital, as between the atoms. Most metals' empty p shells aren't projected on, so their neighbours' counts and shares take in part of that weight.", "The empty d shell of Ba is projected on for the shares, and not for the counts.", "The d shell of Ba is wide enough to take in part of the neighbours' states, so its weight at the Fermi level can be too high.", "These states are calculated without spin–orbit coupling, which would split Ba 5p."], "structure": {"cell": {"a": 12.228, "b": 5.687, "c": 8.254, "beta": 130.84}, "sites": [["Ba", "4i", 0.2579, 0, 0.806], ["Pd", "4i", 0.249, 0, 0.3813], ["Pd", "8j", 0.0233, 0.2429, 0.2839], ["Zn", "2a", 0, 0, 0], ["Ge", "2d", 0, 0.5, 0.5]], "relaxed_in": "r²SCAN", "starting_structure": "a calculated one from the Alexandria database"}, "values": {"filled_shells": {"Ba 5p": {"electrons_per_atom": 6.0, "centre_eV": -13.38, "lower_mark_eV": -13.5, "upper_mark_eV": -12.9}, "Pd 4d": {"electrons_per_atom": 9.5, "centre_eV": -2.65, "lower_mark_eV": -4.1, "upper_mark_eV": -1.4}, "Zn 3d": {"electrons_per_atom": 10.0, "centre_eV": -7.07, "lower_mark_eV": -7.2, "upper_mark_eV": -6.7}, "Ge 4s": {"electrons_per_atom": 1.5, "centre_eV": -9.07, "lower_mark_eV": -9.7, "upper_mark_eV": -3.2}, "Ge 4p": {"electrons_per_atom": 2.9, "centre_eV": -3.23, "lower_mark_eV": -5.4, "upper_mark_eV": -0.4}}, "states_at_the_fermi_level_per_eV_per_atom": 0.29, "mean_states_per_eV_per_atom_in_ranges_from_the_fermi_level": {"−1.5 to 0 eV": 0.65, "−0.3 to 0 eV": 0.34, "0 to 0.3 eV": 0.23, "0 to 1.5 eV": 0.36}, "shares_at_the_fermi_level_percent": {"Pd 4d": 30, "Ge 4p": 22, "Ba 5d": 12, "Ge 4s": 1, "the rest": 35}, "states_at_the_fermi_level_per_eV_per_atom_of_its_element": {"Ba 5d": 0.18, "Pd 4d": 0.14, "Zn 3d": 0.007, "Ge 4s": 0.025, "Ge 4p": 0.62}}, "ground_state": {"method": "r²SCAN", "program": "our DFT code", "energy_above_hull_meV_per_atom": 58, "magnetic_order": "none"}, "notes_on_the_results": {"notes": ["Within 1.5 eV of the Fermi level the density of states, per eV and atom and averaged over about 0.1 eV, is highest (1.66) at the lower end of that range. Within 1.5 eV of the Fermi level it is lowest (0.23) at +0.15 eV."]}, "run_times": {"this_property": ["Our DFT code, r²SCAN single point with density of states, 2 runs (10 atoms, 8×8×8 k-mesh, 14×14×14 k-mesh for the density of states): 61 to 68 s each on 16 vCPUs (AMD EPYC).", "Of these, the runs added for the analysis of the shells (methods run: r²SCAN) used 16 vCPU-minutes.", "Of these, the runs added for the analysis of the Fermi level (methods run: r²SCAN) used 18 vCPU-minutes.", "A calculation may also rest on runs that weren't added for it."]}}